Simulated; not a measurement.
{"material": "amorphous SiO₂/largely crystalline HfO₂ with an oxide layer of 75% Ba and 25% B", "family": "dipole layers between amorphous silica and largely crystalline hafnia", "design": {"dopant": "B", "codopant": "Ba", "share": 75}, "added_cations_1e14_per_cm2": {"B": 1.81, "Ba": 5.44}, "method": "Learned potentials made this structure. NEP89 quenched the two films, and PET-MAD relaxed them, and then, with every mass set to 25 u, melted the middle of the stack at 5000 K, held it at 3200 K for 4.5 ps, cooled it to 1400 K in 9 ps and then to 100 K, and relaxed it. r²SCAN at 500 eV (PAW, Γ point, dipole correction) then relaxed it for up to 12 steps, towards 0.12 eV/Å. Atoms tagged 0 stayed where the potentials put them, and those tagged 2 moved as one body. The undoped stacks' and crystalline oxides' values were calculated beforehand in the DFT code, with the same PAW files. A threshold shift is the vacuum step of a blank, which is the same stack with a layer of HfO₂, less this stack's.", "check_against_measurements": "This method missed its check: for six elements, differences between mean shifts were 0.32 V off, where 0.25 was allowed and predicting no change gives 0.44. That supports a large change's direction, and not its size. The other quantities are unchecked. No measured shift was compared for B. No measured shift was compared for Ba.", "limits": "There is no silicon channel, gate metal or fixed charge, and the layer was put at the interface by hand. The potentials have no explicit long-range electrostatics. PET-MAD's energies favour large dipoles more than r²SCAN's do, so it probably exaggerates differences between layers. The slab's free faces can set its gap. The melt's height is fixed by an assumed volume for each oxide, which the added thickness mostly repeats.", "note": "This is one small glass. Its step scatters from glass to glass by 0.6 to 1.2 V, depending on the layer, so only the mean of many is a prediction. A state's shares are as the DFT code divides it among the atoms, and another division would give other shares.", "zero_of_the_shifts": "The blank only adds HfO₂ to HfO₂, which should shift nothing, yet its vacuum step lies 0.26 ± 0.05 V from that of the stack with no layer, for an unknown cause. So the zero of these shifts is unsure by about that much, and those from the blank were mostly more negative than the measured ones.", "threshold_shift_of_all_cells_V": {"mean": -1.201, "standard_error": 0.093, "cells": 127, "mean_from_the_stack_with_no_layer": -0.94}, "r2SCAN": {"vacuum_step_hafnia_less_silica_eV": -0.515, "slab_gap_eV": 3.912, "highest_filled_state_shares": {"Si": 0.0, "O": 0.93, "Hf": 0.04, "B": 0.0, "Ba": 0.03}, "lowest_empty_state_shares": {"Si": 0.03, "O": 0.47, "Hf": 0.02, "B": 0.0, "Ba": 0.48}, "threshold_shift_V": -1.398, "largest_force_left_eV_per_angstrom": 0.072, "dopants": {"B": {"effective_coordination_number": 3.44, "oxygen_bond_angstrom": 1.433, "share_of_its_oxygens_on_Si": 0.0, "share_of_its_oxygens_on_Hf": 0.83}, "Ba": {"effective_coordination_number": 5.21, "oxygen_bond_angstrom": 2.696, "share_of_its_oxygens_on_Si": 0.41, "share_of_its_oxygens_on_Hf": 0.55}}, "Si_O_Si_bridges": 45, "oxygens_on_one_Si": 6, "O_O_bonds": 0}, "structure_from_the_learned_potentials": {"cell_angstrom": [10.5, 10.5, 30.0], "elements": "Si Si O O O O Si Si O Si Si Si O O Si O O O O O Si Si Si O Si Si O O Si Si O Si O O O O O Si Si O O O O O O O O O O O Si O Si O O O Si O O O Si O O O O O O O O Si Si O O O O O O O O Hf Hf O Hf Hf O O Hf O O Hf Hf O O O Hf O O O O O O O Hf O O Hf Hf Hf Hf O O Hf Hf O O O Hf Hf O O O O O O Hf O O Hf Hf O O O O Hf O O Hf O O O Hf O Hf O O O B Ba Ba O O Ba O B O O O Ba Ba Ba O", "tags": "01010001011101111101010101100000111011110001101110110101101000011001101012222211222222211221121212121111111222211221222111212212121221111122111111111111111111111", "positions_angstrom": [[0.085, 1.847, 6.543], [1.064, 8.238, 9.624], [5.733, 1.923, 9.205], [9.961, 3.818, 12.557], [9.48, 2.924, 5.912], [9.494, 8.159, 6.483], [8.336, 3.964, 6.538], [1.627, 6.077, 12.658], [6.788, 7.422, 6.253], [3.528, 2.499, 11.7], [6.864, 1.24, 10.085], [4.136, 10.261, 12.726], [6.843, 3.628, 5.964], [5.253, 9.274, 11.981], [6.033, 8.79, 10.656], [2.089, 2.916, 12.34], [5.707, 6.751, 12.602], [1.122, 7.534, 13.134], [8.656, 5.58, 6.434], [7.671, 6.152, 14.411], [0.212, 9.227, 6.834], [9.965, 4.738, 11.198], [4.4, 2.756, 8.81], [8.689, 5.691, 10.826], [8.275, 7.118, 6.915], [8.596, 7.152, 10.078], [3.21, 6.008, 12.357], [4.267, 8.167, 5.471], [3.259, 9.254, 6.222], [3.869, 7.798, 8.59], [1.657, 8.867, 6.11], [5.261, 3.991, 6.225], [7.032, 2.185, 14.173], [7.482, 8.01, 10.943], [1.312, 4.981, 13.833], [4.216, 2.88, 5.6], [4.93, 0.282, 13.977], [0.913, 3.437, 13.344], [6.552, 5.604, 13.434], [3.665, 3.152, 10.202], [1.594, 2.156, 5.994], [10.28, 0.24, 6.347], [2.362, 7.375, 9.018], [4.976, 7.991, 9.758], [6.655, 10.149, 9.99], [8.092, 7.309, 8.535], [8.39, 1.577, 9.659], [4.748, 2.993, 12.662], [6.825, 1.701, 11.654], [3.715, 9.208, 7.792], [6.355, 2.763, 12.833], [1.614, 8.992, 10.929], [5.203, 6.975, 6.15], [7.01, 4.258, 12.619], [8.313, 3.641, 8.119], [2.687, 9.637, 13.158], [1.286, 9.088, 12.538], [0.012, 2.103, 8.144], [10.148, 7.59, 10.118], [4.516, 6.73, 7.59], [3.172, 1.799, 6.271], [5.078, 5.465, 5.525], [3.427, 1.845, 7.882], [0.838, 5.598, 11.322], [10.108, 3.656, 10.04], [3.462, 0.288, 5.714], [4.916, 3.97, 7.837], [3.717, 0.896, 11.592], [10.475, 9.882, 12.933], [9.313, 2.744, 9.012], [4.313, 6.414, 13.483], [0.502, 9.185, 8.452], [8.122, 7.849, 18.673], [4.332, 4.311, 22.716], [1.855, 2.556, 24.474], [4.664, 6.061, 24.528], [9.914, 2.554, 24.528], [1.855, 6.058, 24.474], [3.817, 5.619, 17.252], [9.207, 6.062, 18.901], [3.221, 9.558, 23.001], [7.104, 9.56, 24.472], [5.809, 7.807, 24.102], [0.558, 4.303, 24.103], [4.332, 0.809, 22.717], [1.804, 7.809, 22.515], [0.557, 7.805, 24.102], [2.901, 7.881, 18.846], [0.227, 0.932, 18.796], [0.56, 0.804, 24.103], [8.472, 9.557, 23.0], [3.691, 3.079, 17.131], [5.707, 9.576, 20.394], [9.584, 0.806, 22.716], [4.255, 2.548, 19.183], [7.054, 7.804, 22.515], [8.262, 0.843, 18.825], [1.855, 9.556, 24.474], [0.434, 9.587, 20.452], [7.106, 6.06, 24.475], [8.072, 4.234, 18.77], [2.96, 9.587, 20.849], [6.792, 4.295, 20.393], [5.417, 7.663, 18.77], [5.688, 6.09, 20.708], [1.677, 7.962, 20.419], [1.62, 4.158, 20.512], [3.22, 6.06, 23.001], [5.807, 0.807, 24.103], [4.663, 9.557, 24.527], [7.102, 2.556, 24.472], [4.255, 9.595, 18.878], [9.585, 9.577, 18.87], [9.915, 6.055, 24.525], [1.804, 4.308, 22.518], [4.382, 9.557, 16.947], [8.471, 2.554, 23.002], [8.471, 6.055, 23.0], [4.661, 2.561, 24.529], [5.472, 0.957, 18.706], [2.994, 2.536, 20.85], [1.736, 4.592, 16.763], [9.582, 4.303, 22.717], [8.237, 2.583, 20.858], [3.221, 2.56, 23.0], [7.054, 0.807, 22.516], [0.464, 2.474, 20.696], [5.806, 4.309, 24.104], [9.512, 2.592, 19.228], [7.051, 4.309, 22.518], [8.244, 6.087, 20.771], [1.804, 0.81, 22.516], [9.582, 7.806, 22.713], [6.846, 7.852, 20.339], [8.196, 9.526, 20.821], [10.369, 3.171, 17.346], [6.872, 0.782, 20.327], [2.715, 6.06, 20.82], [4.333, 7.809, 22.714], [9.914, 9.555, 24.527], [1.589, 0.77, 20.363], [10.472, 4.65, 19.63], [4.204, 6.071, 19.24], [0.175, 7.381, 19.249], [5.732, 2.513, 20.661], [2.923, 0.8, 18.836], [0.428, 4.412, 17.114], [8.773, 3.94, 15.154], [8.128, 10.212, 13.149], [3.752, 7.398, 14.576], [0.487, 2.507, 14.534], [5.714, 7.399, 16.236], [5.319, 4.318, 18.989], [3.063, 4.36, 17.371], [10.078, 5.521, 17.027], [2.788, 4.273, 18.915], [10.398, 9.341, 17.128], [5.356, 1.368, 16.086], [1.356, 0.999, 16.477], [1.716, 7.336, 16.371], [5.162, 5.203, 14.29]]}, "structure_after_r2SCAN": {"cell_angstrom": [10.5, 10.5, 30.0], "elements": "Si Si O O O O Si Si O Si Si Si O O Si O O O O O Si Si Si O Si Si O O Si Si O Si O O O O O Si Si O O O O O O O O O O O Si O Si O O O Si O O O Si O O O O O O O O Si Si O O O O O O O O Hf Hf O Hf Hf O O Hf O O Hf Hf O O O Hf O O O O O O O Hf O O Hf Hf Hf Hf O O Hf Hf O O O Hf Hf O O O O O O Hf O O Hf Hf O O O O Hf O O Hf O O O Hf O Hf O O O B Ba Ba O O Ba O B O O O Ba Ba Ba O", "tags": "01010001011101111101010101100000111011110001101110110101101000011001101012222211222222211221121212121111111222211221222111212212121221111122111111111111111111111", "positions_angstrom": [[0.085, 1.847, 6.543], [1.078, 8.253, 9.63], [5.733, 1.923, 9.205], [10.035, 3.826, 12.601], [9.48, 2.924, 5.912], [9.494, 8.159, 6.483], [8.336, 3.964, 6.538], [1.713, 6.082, 12.675], [6.788, 7.422, 6.253], [3.591, 2.504, 11.723], [6.871, 1.244, 10.077], [4.206, 10.27, 12.744], [6.843, 3.628, 5.964], [5.293, 9.265, 11.991], [6.053, 8.784, 10.657], [2.16, 2.914, 12.379], [5.828, 6.778, 12.721], [1.188, 7.542, 13.103], [8.656, 5.58, 6.434], [7.764, 6.047, 14.524], [0.212, 9.227, 6.834], [10.031, 4.73, 11.229], [4.4, 2.756, 8.81], [8.758, 5.693, 10.841], [8.275, 7.118, 6.915], [8.621, 7.141, 10.08], [3.309, 6.048, 12.418], [4.267, 8.167, 5.471], [3.259, 9.254, 6.222], [3.869, 7.798, 8.59], [1.657, 8.867, 6.11], [5.261, 3.991, 6.225], [7.146, 2.213, 14.157], [7.498, 7.998, 10.924], [1.397, 4.997, 13.855], [4.216, 2.88, 5.6], [5.012, 0.301, 13.987], [0.992, 3.454, 13.388], [6.636, 5.573, 13.514], [3.688, 3.152, 10.212], [1.594, 2.156, 5.994], [10.28, 0.24, 6.347], [2.362, 7.375, 9.018], [4.98, 8.002, 9.754], [6.665, 10.152, 10.003], [8.092, 7.309, 8.535], [8.392, 1.557, 9.617], [4.819, 3.0, 12.671], [6.87, 1.737, 11.634], [3.715, 9.208, 7.792], [6.43, 2.793, 12.834], [1.645, 9.022, 10.914], [5.203, 6.975, 6.15], [7.063, 4.285, 12.597], [8.313, 3.641, 8.119], [2.766, 9.621, 13.148], [1.35, 9.097, 12.536], [0.012, 2.103, 8.144], [10.169, 7.596, 10.121], [4.516, 6.73, 7.59], [3.172, 1.799, 6.271], [5.078, 5.465, 5.525], [3.427, 1.845, 7.882], [0.921, 5.575, 11.338], [10.098, 3.631, 10.072], [3.462, 0.288, 5.714], [4.916, 3.97, 7.837], [3.791, 0.902, 11.605], [10.546, 9.897, 12.932], [9.313, 2.744, 9.012], [4.411, 6.425, 13.562], [0.502, 9.185, 8.452], [8.512, 7.984, 18.839], [4.712, 4.45, 22.866], [2.235, 2.695, 24.624], [5.044, 6.2, 24.678], [10.294, 2.693, 24.678], [2.235, 6.198, 24.624], [4.149, 5.75, 17.388], [9.579, 6.192, 19.045], [3.601, 9.697, 23.151], [7.484, 9.699, 24.622], [6.189, 7.946, 24.252], [0.938, 4.442, 24.253], [4.712, 0.948, 22.867], [2.184, 7.948, 22.665], [0.937, 7.944, 24.252], [3.273, 8.015, 18.99], [0.598, 1.081, 18.979], [0.94, 0.943, 24.254], [8.852, 9.696, 23.15], [4.023, 3.21, 17.254], [6.087, 9.71, 20.523], [9.964, 0.945, 22.866], [4.631, 2.677, 19.309], [7.434, 7.944, 22.665], [8.637, 0.98, 18.973], [2.235, 9.695, 24.624], [0.829, 9.721, 20.611], [7.486, 6.199, 24.625], [8.427, 4.373, 18.913], [3.352, 9.726, 20.985], [7.163, 4.434, 20.542], [5.796, 7.788, 18.89], [6.046, 6.234, 20.857], [2.066, 8.097, 20.574], [1.998, 4.296, 20.663], [3.6, 6.2, 23.151], [6.187, 0.946, 24.253], [5.043, 9.696, 24.678], [7.482, 2.695, 24.622], [4.633, 9.72, 19.014], [9.954, 9.719, 19.068], [10.295, 6.194, 24.676], [2.184, 4.447, 22.668], [4.698, 9.655, 17.067], [8.851, 2.693, 23.152], [8.851, 6.194, 23.15], [5.041, 2.7, 24.679], [5.85, 1.088, 18.807], [3.375, 2.679, 20.988], [2.061, 4.712, 16.9], [9.962, 4.442, 22.867], [8.605, 2.725, 21.004], [3.601, 2.699, 23.15], [7.434, 0.946, 22.666], [0.845, 2.62, 20.862], [6.186, 4.448, 24.254], [9.895, 2.739, 19.4], [7.431, 4.448, 22.668], [8.613, 6.211, 20.909], [2.184, 0.949, 22.666], [9.962, 7.945, 22.864], [7.222, 7.98, 20.479], [8.575, 9.663, 20.965], [10.689, 3.289, 17.47], [7.241, 0.921, 20.459], [3.101, 6.193, 20.966], [4.713, 7.948, 22.864], [10.294, 9.694, 24.677], [1.979, 0.914, 20.518], [10.851, 4.771, 19.756], [4.574, 6.208, 19.386], [0.557, 7.482, 19.437], [6.097, 2.64, 20.788], [3.297, 0.932, 18.97], [0.745, 4.53, 17.227], [8.943, 3.938, 15.361], [8.167, 10.283, 13.067], [3.885, 7.418, 14.666], [0.597, 2.552, 14.613], [5.896, 7.437, 16.298], [5.69, 4.46, 19.134], [3.395, 4.49, 17.507], [10.392, 5.636, 17.143], [3.146, 4.399, 19.047], [10.773, 9.477, 17.329], [5.499, 1.423, 16.111], [1.647, 1.179, 16.657], [1.977, 7.468, 16.575], [5.228, 5.173, 14.34]]}, "run_times": ["melt and quench of 2 cells with the learned potential PET-MAD, 64 runs (161 atoms): 2,412 to 5,776 s each on 4 vCPUs (AMD EPYC, Intel Xeon).", "r²SCAN relaxation, 127 runs (161 atoms): 145 to 1,361 s each on 16 vCPUs (AMD EPYC, Intel Xeon).", "HSE06 single point, 4 runs (161 atoms): 415 to 1,049 s each on 16 vCPUs (AMD EPYC, Intel Xeon)."]}